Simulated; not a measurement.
{"formula": "CaWON2", "space_group": "P1", "property": "elastic stiffness", "method": {"name": "r²SCAN, from the stresses under strains of about 1% with the atoms relaxed, at 0 K", "program": "dft", "known_error": "In our tests of r²SCAN on semiconductors and insulators without moments, the bulk modulus was typically 6% from the measured one (167 crystals), and the shear modulus 4%, mostly too high (57)."}, "notes": ["The constants are the independent ones, in Voigt's notation, with x along a and y in the plane of a and b.", "The first three moduli are a polycrystal's, as Hill's means of Reuss's and Voigt's bounds, and they give the sound speeds and the Debye temperature. The hydrostatic bulk modulus is a single crystal's, in the limit of zero pressure. The minimum conductivity is Cahill's estimate of what vibrations alone would carry in the same solid fully disordered, at high temperature, and isn't the crystal's.", "An elastically stable crystal can still have unstable vibrations.", "The values leave out spin–orbit coupling."], "values": {"bulk_modulus_GPa": 154, "shear_modulus_GPa": 86.7, "young_modulus_GPa": 219, "poisson_ratio": 0.26, "elastically_stable": true, "elastic_constants_GPa": {"C11": 326, "C12": 123, "C13": 89.4, "C22": 296, "C23": 77.3, "C33": 260, "C44": 81.1, "C55": 76.7, "C66": 99.3, "C14": -6.7, "C15": -19.8, "C16": -5.0, "C24": 42.5, "C25": -9.4, "C26": -14.3, "C34": 20.6, "C35": -26.2, "C36": -6.0, "C45": 5.9, "C46": -4.2, "C56": -15.7}, "density_g_per_cm3": 7.33, "hydrostatic_bulk_modulus_GPa": 146, "bulk_modulus_bounds_GPa": [146, 162], "shear_modulus_bounds_GPa": [82.6, 90.8], "universal_anisotropy_index": 0.61, "bulk_over_shear_modulus": 1.78, "young_moduli_along_x_y_z_GPa": [250, 219, 218], "linear_compressibilities_along_x_y_z_per_TPa": [1.43, 2.39, 3.03], "longitudinal_sound_speed_km_per_s": 6.07, "transverse_sound_speed_km_per_s": 3.44, "mean_sound_speed_km_per_s": 3.82, "debye_temperature_K": 495, "minimum_lattice_thermal_conductivity_W_per_m_K": 1.4}, "structure": {"cell": {"a": 5.516, "b": 5.533, "c": 9.632, "alpha": 74.29, "beta": 73.61, "gamma": 60.7}, "sites": [["Ca", "1a", 0, 0, 0], ["Ca", "1a", 0.2383, 0.2488, 0.2526], ["Ca", "1a", 0.4919, 0.49, 0.4991], ["Ca", "1a", 0.7449, 0.7788, 0.7348], ["W", "1a", 0.0939, 0.1504, 0.6344], ["W", "1a", 0.3542, 0.3984, 0.8727], ["W", "1a", 0.6291, 0.6328, 0.1173], ["W", "1a", 0.8778, 0.8561, 0.3672], ["O", "1a", 0.0791, 0.9032, 0.5303], ["O", "1a", 0.5181, 0.0271, 0.5312], ["O", "1a", 0.5618, 0.3766, 0.0441], ["O", "1a", 0.7846, 0.2494, 0.3019], ["N", "1a", 0.0203, 0.4843, 0.0339], ["N", "1a", 0.2112, 0.3155, 0.7521], ["N", "1a", 0.232, 0.717, 0.255], ["N", "1a", 0.2987, 0.7505, 0.7863], ["N", "1a", 0.487, 0.9447, 0.992], ["N", "1a", 0.6839, 0.8099, 0.2595], ["N", "1a", 0.7647, 0.2073, 0.7671], ["N", "1a", 0.9605, 0.4802, 0.502]], "relaxed_in": "r²SCAN", "starting_structure": "a calculated one from the Open Quantum Materials Database"}, "ground_state": {"method": "r²SCAN", "program": "dft", "energy_above_hull_meV_per_atom": 0, "magnetic_order": "none"}, "notes_on_the_results": {"notes": ["The remaining notes are on the crystal's structure and ground state.", "At its size, the gap in r²SCAN is typically 20 to 40% too narrow, by our tests, and can be under half the real one."]}, "run_times": {"this_property": ["r²SCAN relaxation in a fixed cell for the elastic constants, 13 runs (20 atoms, 96 k-points): from 31 s (5 steps) to 2.2 min (8 steps) on 16 vCPUs (AMD EPYC), summing to 12 min."]}}